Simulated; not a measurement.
{"formula": "C8H20ClLiO8", "space_group": "C2/c", "property": "refractive index and optical absorption", "method": {"name": "r²SCAN+rVV10 by independent particles, moved to HSE06's gap, without excitons, local fields, phonons or spin–orbit coupling", "program": "dft", "known_error": "In our tests on three crystals of molecules or rare-gas atoms the refractive index was 6 to 9% too high, partly because their relaxed cells are denser than the measured ones."}, "notes": ["The onsets rest on HSE06's gap, which is too narrow in such crystals, and leave out excitons, which lower a real edge and so take back much of that error, or reverse it. In our two tests, that gap lay 0.3 and 0.4 eV above the measured edge of absorption.", "Coordinates of k are in the reciprocal axes of the conventional cell.", "The remaining notes are on the crystal's structure and ground state.", "In a crystal of molecules, the gap in r²SCAN+rVV10 was typically 35 to 45% narrower than by G₀W₀ in our tests."], "values": {"refractive_index_at_long_wavelengths": 1.53, "electronic_permittivity": 2.35, "refractive_index_at_589_nm": 1.54, "refractive_index_at_589_nm_by_polarisation": {"at 36° from c": 1.53, "along b": 1.55, "at 51° from a": 1.55}, "birefringence_at_long_wavelengths": 0.018, "birefringence_at_589_nm": 0.018, "abbe_number": 78, "onset_of_direct_absorption_at_1_per_μm_eV": 7.63, "onset_above_band_gap_eV": 0.06, "onset_of_direct_absorption_at_10_per_μm_eV": 8.55, "direct_absorption_at_589_nm_per_μm": 0, "efficiency_of_an_ideal_solar_cell_0.5_μm_thick_by_direct_absorption_percent": 0.0}, "structure": {"cell": {"a": 12.595, "b": 8.758, "c": 11.98, "beta": 105.07}, "sites": [["Li", "4e", 0, 0.0743, 0.25], ["H", "8f", 0.0182, 0.4281, 0.1278], ["H", "8f", 0.0209, 0.2744, 0.4731], ["H", "8f", 0.1099, 0.3616, 0.0466], ["H", "8f", 0.1041, 0.0321, 0.0182], ["H", "8f", 0.1557, 0.3732, 0.3039], ["H", "8f", 0.1922, 0.1232, 0.9443], ["H", "8f", 0.2068, 0.3063, 0.5831], ["H", "8f", 0.247, 0.3103, 0.2216], ["H", "8f", 0.2586, 0.0561, 0.304], ["H", "8f", 0.2438, 0.0261, 0.5449], ["C", "8f", 0.047, 0.3275, 0.0899], ["C", "8f", 0.1719, 0.0147, 0.9792], ["C", "8f", 0.1822, 0.2743, 0.2615], ["C", "8f", 0.2261, 0.1493, 0.3465], ["O", "8f", 0.049, 0.1444, 0.6791], ["O", "8f", 0.0842, 0.3388, 0.8221], ["O", "8f", 0.0902, 0.2161, 0.1766], ["O", "8f", 0.138, 0.0962, 0.3901], ["Cl", "4e", 0, 0.7561, 0.25]], "relaxed_in": "r²SCAN+rVV10", "starting_structure": "a measured one from the Crystallography Open Database"}, "ground_state": {"method": "r²SCAN+rVV10", "program": "dft", "energy_above_hull_meV_per_atom": 428, "magnetic_order": "none"}, "notes_on_the_results": {"notes": ["Every transition is moved up by 1.29 eV, which makes the least direct gap 7.62 eV, as in HSE06. The band gap in HSE06 is 7.57 eV, and without phonons nothing is absorbed between the two.", "The transition across r²SCAN+rVV10's least direct gap, at a point near k = (0, 0.17, 0), is weak: its Kane energy 2|p|²/m is 0.43 eV, as a mean over polarisations. That is summed over the 2 transitions within about 0.03 eV of the lowest. The first transition at that point whose mean Kane energy is 1 eV or more lies 1.81 eV higher.", "Some polarisation reaches 1 per μm at 7.62 eV, and at 7.94 eV all of them do, a spread of 0.32 eV. The first polarisation lies at 18° from c and the last at 35° from a, 88° apart.", "The remaining notes are on the crystal's structure and ground state.", "Its volume ends 8% smaller than in the measured structure from which it began. The calculation leaves out thermal and zero-point expansion."]}, "run_times": {"this_property": ["HSE06 single point with band energies (76 atoms, 15 k-points, bands at 7 k-points): 40 s on 16 vCPUs (Intel Xeon).", "r²SCAN+rVV10 single point with independent-particle optics (76 atoms, 30 k-points, 286 bands, k·p interpolation between the k-points): 76 s on 16 vCPUs (Intel Xeon).", "r²SCAN+rVV10 single point with independent-particle optics (76 atoms, 30 k-points, 1 k-point for the optics, 124 empty bands): 28 s on 16 vCPUs (Intel Xeon).", "Together these used 38 vCPU-minutes."]}}